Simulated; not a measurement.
{"material": "amorphous In₁₆P₁₂Te₇₂", "family": "selector and phase-change alloys", "design": {"base": "Te", "second": "In", "second_percent": 16, "third": "P", "third_percent": 12, "fourth": null, "fourth_percent": 0}, "nominal_atomic_percent": {"In": 16.0, "P": 12.0, "Te": 72.0}, "method": "One cell of this glass, which learned potentials quenched from the melt and DFT then relaxed. One cell's values scatter about the glass's. The melts were cooled under a load, which was chosen to bring six trial glasses near their measured densities. So fast a quench leaves more disorder than a real glass has, and the composition may really crystallise or unmix. VASP then calculated the cells in r²SCAN+rVV10 at one k-point, without spin. A cell counts as relaxed if no force is over 0.15 eV/Å. A learned potential proposes how the ions follow a strain or a field, and directions in which it slides are pinned. That can leave one cell's modulus a fifth too high. The moduli are Voigt's averages, an upper bound. Neighbours are counted within 0.4 Å of the sum of their covalent radii but not across four-membered rings, and their means are over the atoms. The mean bond length averages each kind of bond's median. The formation energy is from the elements' crystals and molecules, whose runs had their own cutoff and k-meshes, with no correction. The electrons' responses are plain r²SCAN's. The spectrum is of independent electrons on a finer mesh, with the empty bands raised by HSE06's shift. Tauc's line is fitted where α is 100,000 to 400,000 per cm. The index is at 1550 nm, from that spectrum alone. The index leaves out the defects' absorption, below the Tauc gap or under 0.25 eV in r²SCAN. A nearly gapless cell's index can be a fifth from the others'.", "check_against_measurements": {"summary": "Against measurements on chalcogenide films and glasses, this method's mean error, and its root-mean-square error in a change, were: density 3% low and 4% (32 cases, and 1 with no value); Young's modulus 14% low and 20% (32 cases); index 7% high and 11% (18 cases); dielectric constant κ 4% high and 24% (8 cases, and 2 with no value); Tauc gap 22% low and 29% (27 cases). Over amorphous materials of all sorts, they were 1% high and 2% for 50 bond lengths, and 1% high and 13% for 53 coordination numbers. Between like materials the Tauc gap did no better than predicting no change. There were too few cases to judge dielectric constant κ. No formation energy or thermal conductivity was compared.", "properties": {"density": {"bar": "met", "least_change_taken_as_resolved": "10%"}, "Young's modulus": {"bar": "missed, with an error in a change of 20%, against a bar of 13% and 44% for predicting no change", "least_change_taken_as_resolved": "22%"}, "refractive index": {"bar": "missed, with an error in a change of 11%, against a bar of 3.5% and 22% for predicting no change", "least_change_taken_as_resolved": "13%"}, "mean bond length": {"bar": "missed, with an error in a change of 2.7% among films, against a bar of 2% and 22% for predicting no change", "least_change_taken_as_resolved": "4%"}, "mean coordination number": {"bar": "missed, with an error in a change of 13% (15% among films), against a bar of 10% and 69% for predicting no change", "least_change_taken_as_resolved": "17%"}}, "failed": {"Tauc gap, between like materials": "an error in a change of 29%, against a bar of 9% and 24% for predicting no change"}}, "atoms_in_the_cell": {"In": 16, "P": 12, "Te": 72}, "density_g_per_cm3": 5.517, "youngs_modulus_gpa": 22.032, "mean_coordination": 2.84, "mean_bond_length_angstrom": 2.786, "formation_energy_ev_per_atom": -0.039, "static_dielectric_constant": 30.151, "refractive_index": 4.238, "tauc_gap_ev": 0.775, "bulk_modulus_gpa": 17.564, "shear_modulus_gpa": 8.533, "electronic_dielectric_constant": 14.719, "hse06_gap_between_levels_at_gamma_ev": 0.892, "failures": [], "structure_from_the_learned_potential": {"cubic_cell_side_angstrom": 14.92, "positions_angstrom": {"In": [[12.77, 0.806, 10.294], [6.718, 6.997, 8.821], [10.536, 5.131, 2.459], [8.791, 13.827, 5.883], [0.713, 9.643, 1.185], [12.602, 13.593, 1.576], [12.082, 9.891, 13.557], [7.934, 10.12, 5.764], [10.845, 1.519, 0.532], [9.347, 3.117, 9.791], [5.63, 0.054, 13.978], [4.755, 2.528, 2.796], [0.082, 8.448, 10.77], [12.649, 1.96, 3.896], [14.322, 12.514, 7.855], [0.97, 6.087, 14.896]], "P": [[2.129, 0.852, 12.876], [14.625, 5.612, 6.912], [5.445, 13.649, 4.58], [0.357, 4.31, 5.239], [13.736, 5.936, 4.931], [5.314, 14.692, 6.581], [14.752, 8.821, 7.865], [1.889, 5.6, 4.17], [7.429, 9.269, 9.713], [2.379, 2.433, 14.439], [0.4, 7.307, 4.073], [1.206, 7.254, 7.089]], "Te": [[5.252, 11.019, 6.273], [5.078, 7.286, 6.538], [7.236, 13.71, 0.999], [1.758, 4.223, 2.062], [5.67, 11.46, 0.237], [0.042, 0.178, 1.561], [2.873, 8.23, 14.779], [8.837, 8.587, 0.526], [12.95, 2.488, 12.535], [12.022, 11.659, 6.604], [13.964, 6.476, 12.797], [14.378, 14.831, 4.551], [2.042, 6.813, 9.413], [1.437, 10.668, 7.416], [0.281, 11.114, 3.522], [2.394, 4.393, 12.841], [8.217, 5.061, 0.84], [4.876, 2.647, 14.862], [14.705, 0.238, 13.568], [5.013, 4.549, 6.093], [6.865, 0.555, 3.311], [5.054, 6.367, 10.998], [6.964, 4.952, 12.355], [7.208, 1.434, 6.183], [11.042, 4.58, 11.447], [3.106, 14.226, 3.856], [0.802, 3.202, 10.669], [11.359, 14.652, 6.833], [6.786, 2.612, 10.804], [3.85, 9.639, 3.984], [12.588, 11.065, 2.679], [8.989, 11.866, 3.913], [9.919, 11.256, 14.769], [12.825, 8.882, 6.233], [3.014, 3.171, 8.979], [13.891, 13.12, 10.64], [11.648, 3.428, 6.007], [6.941, 8.189, 13.358], [7.502, 14.736, 11.911], [4.017, 9.811, 10.278], [10.652, 6.704, 7.529], [8.61, 7.432, 5.167], [6.309, 4.765, 3.566], [0.903, 14.906, 7.256], [5.112, 12.215, 10.885], [3.147, 1.919, 4.967], [7.499, 11.848, 12.39], [10.604, 0.173, 3.012], [2.192, 13.904, 9.718], [6.84, 13.048, 7.865], [12.673, 3.557, 1.482], [12.659, 5.274, 9.196], [8.426, 4.917, 7.837], [14.02, 7.346, 1.91], [6.051, 8.606, 2.544], [14.488, 11.197, 14.058], [3.467, 11.678, 1.984], [1.701, 10.43, 11.931], [9.342, 3.671, 4.532], [8.485, 2.602, 14.469], [3.148, 13.724, 13.908], [8.959, 8.277, 11.45], [12.182, 9.419, 10.695], [4.367, 6.551, 1.776], [10.742, 7.803, 3.389], [11.33, 14.049, 13.983], [9.164, 10.37, 8.324], [11.28, 12.065, 10.588], [10.106, 0.34, 9.342], [4.215, 0.89, 9.905], [14.153, 2.13, 8.212], [11.562, 7.223, 14.213]]}}, "structure_relaxed_by_dft": {"cubic_cell_side_angstrom": 15.081, "positions_angstrom": {"In": [[13.02, 0.495, 10.465], [6.459, 7.228, 9.02], [10.521, 5.223, 2.51], [8.761, 14.057, 6.137], [0.697, 9.711, 1.152], [12.942, 13.953, 1.67], [12.115, 10.336, 13.506], [7.907, 10.331, 5.911], [10.922, 1.667, 0.695], [9.68, 3.541, 9.868], [5.966, 0.164, 14.171], [4.755, 2.646, 2.853], [15.006, 7.886, 11.099], [12.82, 2.1, 4.054], [14.513, 12.586, 7.877], [0.911, 6.169, 0.052]], "P": [[2.474, 0.9, 12.918], [14.415, 5.694, 6.901], [5.614, 13.919, 4.599], [0.117, 4.413, 5.237], [13.66, 5.977, 4.844], [5.354, 14.97, 6.587], [14.673, 9.08, 7.675], [1.707, 5.716, 4.23], [7.261, 9.61, 9.901], [2.595, 2.376, 14.603], [0.212, 7.407, 4.087], [0.808, 7.37, 6.929]], "Te": [[5.23, 11.343, 6.31], [5.056, 7.588, 6.597], [7.299, 13.947, 1.206], [1.752, 4.339, 2.117], [5.886, 11.67, 0.286], [0.245, 0.286, 1.754], [2.865, 8.262, 14.99], [8.831, 8.696, 0.629], [13.385, 1.973, 12.879], [12.046, 11.93, 6.713], [13.922, 6.328, 13.208], [14.631, 0.065, 4.575], [1.809, 6.741, 9.176], [1.395, 10.74, 7.152], [0.268, 11.27, 3.437], [2.515, 4.434, 13.103], [8.449, 5.322, 0.598], [5.063, 2.746, 15.06], [0.26, 15.079, 13.658], [4.95, 4.841, 6.114], [6.967, 0.816, 3.443], [4.9, 6.583, 11.208], [6.823, 4.736, 12.24], [7.233, 1.578, 6.253], [10.924, 4.045, 12.344], [3.3, 14.475, 3.821], [1.103, 3.264, 10.922], [11.354, 14.891, 7.011], [7.036, 2.582, 10.541], [3.926, 9.894, 3.98], [12.747, 11.336, 2.542], [9.089, 12.121, 4.156], [10.236, 12.08, 14.891], [12.868, 9.244, 5.863], [3.22, 3.053, 9.159], [14.071, 12.877, 10.727], [11.797, 3.565, 6.183], [6.934, 8.395, 13.625], [7.822, 14.835, 12.094], [3.502, 9.103, 9.928], [10.713, 7.455, 7.27], [8.734, 7.652, 5.122], [6.284, 4.919, 3.66], [1.133, 14.974, 7.57], [5.56, 11.107, 10.926], [3.168, 1.979, 5.021], [8.103, 12.133, 12.88], [10.815, 0.224, 3.083], [2.353, 13.979, 9.885], [6.749, 13.33, 8.03], [12.769, 3.699, 1.601], [12.537, 4.732, 10.002], [8.582, 5.547, 8.161], [14.069, 7.503, 1.911], [6.074, 8.728, 2.551], [14.734, 11.205, 14.08], [3.599, 11.852, 1.882], [1.495, 10.082, 11.917], [9.434, 3.943, 4.78], [8.745, 2.776, 14.478], [3.53, 13.872, 13.861], [8.84, 8.618, 11.625], [12.354, 7.533, 9.938], [4.358, 6.626, 1.904], [10.757, 8.021, 3.206], [11.675, 14.456, 14.04], [9.005, 10.758, 8.552], [11.898, 11.081, 10.732], [10.332, 0.569, 9.5], [4.505, 0.791, 10.05], [14.466, 1.936, 8.459], [11.293, 7.757, 14.304]]}}, "run_times": ["melt and quench on a learned NEP in LAMMPS, and an anneal on PET-MAD-S 1.6, 6 runs (100 atoms): 1,036 to 1,091 s each on 4 vCPUs (AMD EPYC).", "r²SCAN+rVV10 relaxation in VASP, 6 runs (100 atoms): 732 to 1,940 s each on 16 vCPUs (AMD EPYC, Intel Xeon).", "r²SCAN response to a field in VASP, 3 runs (100 atoms): 2,922 to 8,655 s each on 16 vCPUs (AMD EPYC).", "r²SCAN+rVV10 force constants in VASP, 3 runs (100 atoms): 562 to 1,053 s each on 16 vCPUs (AMD EPYC).", "r²SCAN+rVV10 elastic constants in VASP, 6 runs (100 atoms): 881 to 2,042 s each on 16 vCPUs (AMD EPYC, Intel Xeon).", "HSE06 levels in VASP, 4 runs (100 atoms): 188 to 295 s each on 16 vCPUs (AMD EPYC, Intel Xeon).", "r²SCAN optical spectrum in VASP, 4 runs (100 atoms): 494 to 813 s each on 16 vCPUs (AMD EPYC, Intel Xeon).", "r²SCAN response to a field in VASP, with no result: 59 s on 16 vCPUs (AMD EPYC)."]}